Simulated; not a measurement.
{"formula": "AgTi2(PO4)3", "space_group": "R-3c", "property": "phonon spectrum", "method": {"name": "harmonic phonons by finite displacements in r²SCAN", "program": "The DFT code for the forces and phonopy 4.13 for the interpolation, with our own scripts for the force constants and sums", "known_error": "In our tests of r²SCAN on insulators without moments, the highest optical frequency at Γ, without any longitudinal shift, was typically 1.3% from the measured one (91 crystals) and the entropy at 298 K 1.2% (62), with nine in ten within about 6 and 4%, but one soft polar mode was 30% too low."}, "notes": ["The force constants are from frozen waves at 4 distinct wavevectors, on a superlattice that is at least 17 Å across.", "The LO–TO splitting is from Born charges and ε∞ found by perturbation theory with r²SCAN.", "The optical frequencies at Γ are without the shift of the longitudinal modes.", "The sums over the modes are given whether or not the crystal survives to each temperature, and leave out anharmonicity and thermal expansion.", "An instability between the calculated wavevectors could be missed, as could a weak one to a uniform strain.", "The Debye temperature is that of a Debye spectrum with the same mean frequency, and can lie far from the usual one, which rests on the sound waves.", "The dispersion's lines are in the reciprocal axes of the conventional cell, and run from Γ up to the wave that doubles the primitive cell. A point with * is interpolated, which is least sure for the lowest branches, and can make a real mode imaginary. At ζ = 0 the longitudinal modes have their shift for that direction. Only the lowest and the highest modes are listed, and … stands for the rest.", "Wavevectors q are in the reciprocal axes of the conventional cell.", "The remaining notes are on the crystal's structure and ground state.", "r²SCAN puts Cu's and Ag's filled d levels too high, so such a compound's gap is typically 0.8 to 1.5 eV too narrow, and can close."], "structure": {"cell": {"a": 8.536, "c": 22.074}, "sites": [["Ag", "6b", 0, 0, 0], ["Ti", "12c", 0, 0, 0.1455], ["P", "18e", 0.2859, 0, 0.25], ["O", "36f", 0.0269, 0.1981, 0.1935], ["O", "36f", 0.0285, 0.1935, 0.9098]], "relaxed_in": "r²SCAN", "starting_structure": "a calculated one from the Materials Cloud three-dimensional crystals database, as copied in the data set Massive Atomic Diversity"}, "values": {"has_imaginary_modes": false, "highest_frequency_cm-1": 1242, "optical_frequencies_at_gamma_cm-1": [29, 29, 36, 36, 38, 49, 49, 105, 105, 106, 130, 141, 141, 145, 148, 148, 159, 172, 178, 180, 180, 184, 190, 190, 193, 212, 212, 216, 229, 229, 270, 270, 273, 273, 277, 280, 280, 286, 289, 296, 296, 302, 311, 328, 328, 329, 329, 342, 342, 352, 365, 365, 377, 415, 415, 423, 423, 432, 434, 439, 440, 440, 463, 534, 534, 534, 534, 548, 553, 562, 564, 564, 586, 586, 592, 624, 629, 629, 652, 652, 672, 984, 984, 986, 986, 988, 988, 989, 989, 995, 995, 1002, 1002, 1002, 1007, 1021, 1055, 1055, 1062, 1062, 1067, 1088, 1200, 1204, 1214], "highest_longitudinal_frequency_at_gamma_cm-1": 1242, "frequencies_at_zone_boundary_cm-1": {"q = (1/2, 0, 1/2)": [25, 25, 30, 30, 47, 47, 64, 64, 92, 92, 102, 102, 114, 114, 124, 124, 138, 138, 156, 156, 167, 167, 173, 173, 200, 200, 210, 210, 227, 227, 229, 229, 242, 242, 246, 246, 268, 268, 279, 279, 296, 296, 298, 298, 311, 311, 331, 331, 339, 339, 344, 344, 358, 358, 394, 394, 410, 410, 432, 432, 437, 437, 441, 441, 447, 447, 539, 539, 551, 551, 559, 559, 562, 562, 577, 577, 580, 580, 635, 635, 641, 641, 659, 659, 984, 984, 986, 986, 989, 989, 992, 992, 997, 997, 1000, 1000, 1013, 1013, 1059, 1059, 1061, 1061, 1073, 1073, 1190, 1190, 1214, 1214], "q = (0, 1/2, 1)": [25, 27, 30, 31, 73, 73, 81, 83, 84, 94, 94, 99, 103, 113, 114, 117, 124, 124, 135, 146, 157, 162, 168, 176, 184, 186, 189, 198, 224, 230, 234, 238, 245, 262, 265, 268, 280, 282, 284, 294, 296, 298, 300, 306, 310, 310, 314, 315, 320, 345, 348, 354, 356, 357, 383, 389, 404, 404, 414, 426, 436, 437, 439, 442, 459, 463, 533, 535, 540, 546, 559, 562, 562, 565, 565, 576, 579, 590, 631, 633, 646, 650, 655, 660, 984, 986, 986, 986, 988, 990, 990, 991, 996, 1000, 1003, 1004, 1005, 1007, 1054, 1060, 1064, 1065, 1067, 1072, 1165, 1200, 1209, 1228], "q = (0, 0, 3/2)": [26, 26, 26, 26, 64, 64, 87, 87, 87, 87, 109, 109, 109, 109, 116, 116, 143, 143, 159, 159, 159, 159, 174, 174, 208, 208, 215, 215, 215, 215, 231, 231, 250, 250, 250, 250, 268, 268, 268, 268, 297, 297, 302, 302, 302, 302, 305, 305, 337, 337, 337, 337, 387, 387, 387, 387, 416, 416, 429, 429, 429, 429, 436, 436, 475, 475, 547, 547, 547, 547, 558, 558, 573, 573, 573, 573, 576, 576, 640, 640, 640, 640, 656, 656, 984, 984, 984, 984, 987, 987, 987, 987, 1000, 1000, 1000, 1000, 1009, 1009, 1059, 1059, 1059, 1059, 1075, 1075, 1171, 1171, 1228, 1228]}, "dispersion_cm-1": {"(ζ, 0, 0)": {"ζ = 0": [0, 0, 0, 29, 29, 36, 38, 39, 49, 49, 105, 105, 106, 130, 141, 141, 145, 148, 148, 159, 172, 178, "…", 1088, 1192, 1200, 1204, 1214], "ζ = 3/4*": [26, 26, 28, 29, 54, 64, 73, 82, 86, 92, 95, 99, 111, 112, 126, "…", 1078, 1160, 1194, 1215, 1230], "ζ = 3/2": [25, 27, 30, 31, 73, 73, 81, 83, 84, 94, 94, 99, 103, 113, 114, "…", 1072, 1165, 1201, 1209, 1228]}, "(ζ, ζ, 0)": {"ζ = 0": [0, 0, 0, 29, 29, 36, 38, 39, 49, 49, 105, 105, 106, 130, 141, 141, 145, 148, 148, 159, 172, 178, "…", 1088, 1192, 1200, 1204, 1214], "ζ = 1/3*": [24, 26, 29, 29, 49, 49, 70, 77, 80, 81, 93, 99, 107, 111, 125, 126, "…", 1072, 1178, 1201, 1204, 1223], "ζ = 1/2": [25, 27, 30, 31, 73, 73, 81, 83, 84, 94, 94, 99, 103, 113, 114, "…", 1072, 1165, 1201, 1209, 1228]}, "(0, 0, ζ)": {"ζ = 0": [0, 0, 0, 29, 29, 36, 36, 38, 49, 49, 105, 105, 106, 130, 141, 141, 146, 148, 148, 159, 172, 180, 180, 181, "…", 1088, 1116, 1204, 1214, 1242], "ζ = 3/4*": [24, 24, 29, 29, 43, 57, 57, 70, 70, 79, 98, 98, 108, 109, 133, 142, 142, 148, 148, 162, 163, 169, 169, "…", 1083, 1134, 1202, 1213, 1239], "ζ = 3/2": [26, 26, 26, 26, 64, 64, 87, 87, 87, 87, 109, 109, 109, 109, 116, 116, 143, 143, 159, 159, 159, 159, 174, 174, 208, 208, 215, 215, 215, 215, 231, 231, 250, 250, 250, 250, 268, 268, 268, 268, 297, 297, 302, 302, 302, 302, "…", 1009, 1009, 1059, 1059, 1059, 1059, 1075, 1075, 1171, 1171, 1228, 1228]}}, "density_of_states": {"bin_width_cm-1": 100, "percent_of_modes": [10, 15, 15, 12, 10, 11, 6, 0, 0, 9, 9, 2, 2]}, "mean_frequency_cm-1": 478, "mean_frequency_by_element_cm-1": {"Ag": 61, "Ti": 322, "P": 641, "O": 498}, "debye_temperature_of_the_mean_frequency_K": 917, "widest_gap_cm-1": 308, "branch_groups": [{"branches": 66, "range_cm-1": [0, 490], "kinetic_energy_percent": {"O": 67, "Ti": 16}}, {"branches": 12, "range_cm-1": [531, 592], "kinetic_energy_percent": {"O": 56, "P": 35}}, {"branches": 6, "range_cm-1": [624, 672], "kinetic_energy_percent": {"O": 62, "P": 30}}, {"branches": 14, "range_cm-1": [980, 1021], "kinetic_energy_percent": {"O": 62, "P": 38}}, {"branches": 6, "range_cm-1": [1054, 1088], "kinetic_energy_percent": {"O": 97}}, {"branches": 4, "range_cm-1": [1116, 1242], "kinetic_energy_percent": {"O": 67, "P": 33}}], "zero_point_energy_meV_per_atom": 88.9, "vibrational_free_energy_meV_per_atom": {"50 K": 88, "100 K": 86, "200 K": 77, "298 K": 61, "600 K": -19, "1000 K": -176}, "vibrational_entropy_J_per_K_mol_atoms": {"50 K": 2.2, "100 K": 5.6, "200 K": 12.5, "298 K": 18.3, "600 K": 31.8, "1000 K": 43.4}, "isochoric_heat_capacity_J_per_K_mol_atoms": {"50 K": 3.2, "100 K": 7.0, "200 K": 12.9, "298 K": 16.5, "600 K": 21.6, "1000 K": 23.6}, "isochoric_specific_heat_at_298_K_J_per_g_K": 0.607, "mean_on_site_force_constant_N_per_m": {"Ag": 42, "Ti": 375, "P": 970, "O": 345}, "rms_displacement_along_one_axis_at_298_K_Å": {"Ag": 0.238, "Ti": 0.07, "P": 0.071, "O": 0.116}, "rms_displacement_along_one_axis_at_0_K_Å": {"Ag": 0.064, "Ti": 0.039, "P": 0.04, "O": 0.063}, "rms_displacement_by_axis_at_298_K_Å": {"Ag": {"c": 0.081, "perpendicular to c": 0.286}, "Ti": {"c": 0.065, "perpendicular to c": 0.072}, "P": {"c": 0.076, "perpendicular to c": 0.069}, "O": {"c": 0.114, "perpendicular to c": 0.117}}}, "ground_state": {"method": "r²SCAN", "program": "dft", "energy_above_hull_meV_per_atom": 0, "magnetic_order": "none"}, "notes_on_the_results": {"notes": ["The zone's boundary is listed only where a wave doubles the cell. The softest mode there has 85% of its kinetic energy on Ag and 11% on O, and moves the atoms mostly perpendicular to c. Ag moves furthest."]}, "run_times": {"this_property": ["r²SCAN single point (36 atoms, 4×4×4 k-mesh): 34 s on 4 vCPUs (AMD EPYC).", "r²SCAN single point, 85 runs: from 27 s (36 atoms, 4×4×4 k-mesh) to 2.0 min (72 atoms, 32 k-points) on 16 vCPUs (AMD EPYC), summing to 90 min.", "r²SCAN DFPT permittivity and Born charges with their ground state (36 atoms, 50 k-points, further k-points of its own for the field's response): 54 s on 16 vCPUs (AMD EPYC).", "phonopy, phonon spectrum and thermal properties from given force constants (36 atoms): 29 s on 4 vCPUs (Intel Xeon).", "phonopy, phonon density of states from given force constants (36 atoms): 11 s on 4 vCPUs (Intel Xeon).", "phonopy, phonon dispersion from given force constants (36 atoms): 2 s on 4 vCPUs (Intel Xeon).", "Together these used 24 vCPU-hours."]}}